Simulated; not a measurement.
{"formula": "LiCa2NpO6", "space_group": "R3", "property": "band gap", "method": {"name": "HSE06, without phonons or spin–orbit coupling, but for the values that name the coupling", "program": "dft", "known_error": "In our three tests on gaps that end in an empty f level, HSE06 without spin–orbit coupling lay 0 to 1.1 eV above the measured optical gap."}, "notes": ["The change that spin–orbit coupling makes to the gap is from HSE06 made self-consistent with it.", "Coordinates of k are in the reciprocal axes of the conventional cell."], "values": {"band_gap_eV": 3.13, "gap_type": "direct", "valence_top_at": "zone-boundary point k = (0.5, 0, 0.5)", "conduction_bottom_at": "zone-boundary point k = (0.5, 0, 0.5)", "least_direct_gap_eV": 3.13, "band_gap_with_spin_orbit_eV": 2.82, "gap_type_with_spin_orbit": "indirect, but nearly direct", "least_direct_gap_with_spin_orbit_eV": 2.84}, "structure": {"cell": {"a": 5.679, "c": 14.103}, "sites": [["Li", "3a", 0, 0, 0], ["Ca", "3a", 0, 0, 0.2245], ["Ca", "3a", 0, 0, 0.7351], ["Np", "3a", 0, 0, 0.5102], ["O", "9b", 0.0304, 0.6194, 0.2628], ["O", "9b", 0.0688, 0.337, 0.1029]], "relaxed_in": "r²SCAN", "starting_structure": "a calculated one from the Alexandria database"}, "ground_state": {"method": "r²SCAN", "program": "dft", "energy_above_hull_meV_per_atom": 81, "band_gap_eV": 1.36, "band_gap_with_spin_orbit_eV": 1.08, "magnetic_order": "none"}, "run_times": {"this_property": ["HSE06 single point with band energies, 2 runs (10 atoms): 23 s (3×3×3 k-mesh, bands at 3 k-points) and 73 s (5×5×5 k-mesh, bands at 4 k-points) on 16 vCPUs (Intel Xeon).", "HSE06+SOC single point with band energies (10 atoms, 3×3×3 k-mesh, bands at 3 k-points): 1.9 min on 16 vCPUs (Intel Xeon).", "Together these used 57 vCPU-minutes."]}}